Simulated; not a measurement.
{"formula": "BaSrAg2Bi2", "space_group": "P-3m1", "property": "band gap", "method": {"name": "HSE06, without phonons or spin–orbit coupling, but for the values that name the coupling", "program": "dft", "known_error": "In our tests HSE06 closed several narrow gaps, of up to 0.3 eV, and an optical one of 0.75 eV. A zero can also be false where the real crystal has a lower symmetry."}, "caution": "The crystal's structure or ground state is in some doubt; see the notes after the results.", "structure": {"cell": {"a": 4.919, "c": 8.874}, "sites": [["Ba", "1a", 0, 0, 0], ["Sr", "1b", 0, 0, 0.5], ["Ag", "2d", "1/3", "2/3", 0.2754], ["Bi", "2d", "1/3", "2/3", 0.7428]], "relaxed_in": "r²SCAN+rVV10", "starting_structure": "a calculated one from the Open Quantum Materials Database"}, "values": {"band_gap_eV": 0.0, "band_gap_with_spin_orbit_eV": 0.0}, "ground_state": {"method": "r²SCAN+rVV10", "program": "dft", "energy_above_hull_meV_per_atom": 0, "band_gap_eV": 0.0, "band_gap_with_spin_orbit_eV": 0.0, "magnetic_order": "none"}, "notes_on_the_results": {"notes": ["The bands touch, cross or nearly do, so any gap is under 0.05 eV.", "The band edges aren't followed once the gap has closed, so how far the bands overlap or have crossed is unknown.", "When HSE06 is made self-consistent with spin–orbit coupling, any gap is still under 0.05 eV.", "The remaining notes are on the crystal's structure and ground state.", "The crystal's relaxation began in space group P3m1 with 6 atoms in the primitive cell, and ended within 0.03 Å of the higher symmetry of space group P-3m1.", "The ground state's bands, in r²SCAN+rVV10, touch or overlap only slightly, and that functional can close a real gap."]}, "run_times": {"this_property": ["HSE06 single point with band energies (6 atoms, 108 k-points, bands at 4 k-points): 89 s on 16 vCPUs (AMD EPYC).", "HSE06+SOC single point with band energies (6 atoms, 108 k-points, bands at 2 k-points): 5.3 min on 16 vCPUs (AMD EPYC).", "Together these used 1.8 vCPU-hours."]}}